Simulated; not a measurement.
{"material": "amorphous Al₉₂Ti₈ oxide", "family": "amorphous high-κ oxides", "design": {"base": "Al", "second": "Ti", "second_percent": 8, "third": null, "third_percent": 0, "fourth": null, "fourth_percent": 0, "nitrogen": 0}, "nominal_atomic_percent": {"Al": 36.22, "O": 60.63, "Ti": 3.15}, "method": "The learned potential PET-MAD-S 1.6 cooled 6 melts of about 100 atoms (starting temperature 3000 to 3200 K) at 66 to 71 K/ps, with its pressure corrected to DFT's, to 45% of their starting temperature, and then to 300 K in a few ps. r²SCAN+rVV10 then relaxed each glass's atoms and volume at 0 K. Springs kept the hot anions from pairing. So fast a quench leaves more disorder than a real glass has, and the composition may really crystallise or unmix. VASP then calculated the cells in r²SCAN+rVV10 at one k-point, without spin. A cell counts as relaxed if no force is over 0.15 eV/Å. A learned potential proposes how the ions follow a strain or a field, and directions in which it slides are pinned. That can leave one cell's modulus a fifth too high. The moduli are Voigt's averages, an upper bound. Neighbours are counted within 1.32 times the cation's usual distance to its three nearest anions, and their means are over the cations. The mean bond length averages each kind of bond's median. The formation energy is from the elements' crystals and molecules, whose runs had their own cutoff and k-meshes, with no correction. The electrons' responses are plain r²SCAN's. The spectrum is of independent electrons on a finer mesh, with the empty bands raised by HSE06's shift. Tauc's line is fitted where α is 30,000 to 100,000 per cm, and no gap is given where it ends well below the cells' lowest transitions. The index is at 633 nm, from ε∞ in a finite field, with that spectrum's dispersion.", "check_against_measurements": {"summary": "Against measurements on dense films and bulk glasses of oxides and oxynitrides, this method's mean error, and its root-mean-square error in a change, were: density 1% low and 5% (45 cases); Young's modulus 18% low and 21% (29 cases); index 1% high and 3% (34 cases); dielectric constant κ 3% low and 37% (76 cases); Tauc gap 13% low and 23% (31 cases, and 1 with no value). Over amorphous materials of all sorts, they were 1% high and 2% for 50 bond lengths, and 1% high and 13% for 53 coordination numbers. No formation energy or thermal conductivity was compared.", "properties": {"density": {"bar": "met", "least_change_taken_as_resolved": "12%"}, "Young's modulus": {"bar": "missed, with an error in a change of 21% (23% among films), against a bar of 11% and 64% for predicting no change", "least_change_taken_as_resolved": "26%"}, "refractive index": {"bar": "missed, with an error in a change of 4.1% among films, against a bar of 3.5% and 19% for predicting no change", "least_change_taken_as_resolved": "7%"}, "dielectric constant κ": {"bar": "missed, with an error in a change of 37% (45% among films), against a bar of 15% and 90% for predicting no change", "least_change_taken_as_resolved": "57%"}, "Tauc gap": {"bar": "missed, with an error in a change of 23%, against a bar of 9% and 39% for predicting no change", "least_change_taken_as_resolved": "26%"}, "mean bond length": {"bar": "missed, with an error in a change of 2.7% among films, against a bar of 2% and 22% for predicting no change", "least_change_taken_as_resolved": "4%"}, "mean coordination number": {"bar": "missed, with an error in a change of 13% (15% among films), against a bar of 10% and 69% for predicting no change", "least_change_taken_as_resolved": "17%"}}}, "density_g_per_cm3": {"mean": 3.235, "standard_error": 0.057, "cells": 6}, "youngs_modulus_gpa": {"mean": 159.365, "standard_error": 3.9, "cells": 6}, "refractive_index": {"mean": 1.731, "standard_error": 0.017, "cells": 4}, "static_dielectric_constant": {"mean": 9.144, "standard_error": 0.619, "cells": 4}, "tauc_gap_ev": {"mean": 4.366, "standard_error": 0.233, "cells": 4}, "mean_coordination": {"mean": 4.668, "standard_error": 0.039, "cells": 6}, "mean_bond_length_angstrom": {"mean": 1.821, "standard_error": 0.003, "cells": 6}, "formation_energy_ev_per_atom": {"mean": -3.231, "standard_error": 0.006, "cells": 6}, "reuss_lower_bound_on_youngs_modulus_gpa": 148.608, "neighbours": {"Al": {"O": {"number": 4.597, "median_distance_angstrom": 1.809}}, "O": {"Al": {"number": 2.743, "median_distance_angstrom": 1.809}, "Ti": {"number": 0.287, "median_distance_angstrom": 1.934}}, "Ti": {"O": {"number": 5.474, "median_distance_angstrom": 1.934}}}, "spectrum": {"note": "Near and below the gap it includes the defect states that so fast a quench leaves.", "photon_energy_ev": [3.4, 3.9, 4.4, 4.9, 5.4, 5.9, 6.4, 6.9, 7.4], "epsilon_2": [0.0, 0.0, 0.001, 0.102, 0.263, 0.52, 0.925, 0.927, 1.036]}, "notes_on_the_results": {"remarks": ["HSE06's highest filled and lowest empty levels at Γ, which may be a defect's, lie 4.63, 4.51, 3.98, 4.73 eV apart in the cells. It puts the six levels on each side of the gap 1.33 eV further apart, on average, than r²SCAN does.", "Tauc's line is fitted to the cells' mean r²SCAN spectrum of independent electrons, raised by that much, where α is 30,000 to 100,000 cm⁻¹. α first reaches 10,000 cm⁻¹ at 4.85 eV and 100,000 cm⁻¹ at 6.10 eV.", "The cells' own indices are 1.683, 1.762, 1.748, 1.730, and those cells' mean density is 3.220 g/cm³."]}, "run_times": ["melt and quench on the learned potential PET-MAD-S 1.6 (with VASP's single points, to correct its pressure), 6 runs (99 to 102 atoms): 6,086 to 7,013 s each on 4 vCPUs (AMD EPYC, Intel Xeon).", "r²SCAN+rVV10 relaxation in VASP, 6 runs (99 to 102 atoms): 290 to 685 s each on 16 vCPUs (AMD EPYC).", "r²SCAN response to a field in VASP, 4 runs (99 atoms): 800 to 1,155 s each on 16 vCPUs (AMD EPYC).", "r²SCAN+rVV10 force constants in VASP, 4 runs (99 atoms): 338 to 1,841 s each on 16 vCPUs (AMD EPYC, Intel Xeon).", "r²SCAN+rVV10 elastic constants in VASP, 6 runs (99 to 102 atoms): 629 to 994 s each on 16 vCPUs (AMD EPYC, Intel Xeon).", "HSE06 levels in VASP, 4 runs (99 atoms): 88 to 131 s each on 16 vCPUs (AMD EPYC, Intel Xeon).", "r²SCAN optical spectrum in VASP, 4 runs (99 atoms): 317 to 488 s each on 16 vCPUs (AMD EPYC, Intel Xeon)."]}